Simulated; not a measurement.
{"formula": "Cs3AlO3", "space_group": "P2_1/c", "property": "Bader charges", "method": {"name": "r²SCAN, with Bader's analysis of the density", "program": "our DFT code", "known_error": "In our tests on over 100 crystals, our DFT code's and VASP's mean charges of an element differed by 0.01 e in the median, and by about 0.3 e at most, in perchlorates, where our DFT code's match a calculation with all the electrons."}, "notes": ["Sites are numbered by element in the order of the structure's list, and are given only where an element's atoms differ by 0.05 e or more.", "A Bader charge is not an oxidation state: in a salt it's usually smaller, and in an alloy it also counts how the atoms share the space.", "Our own script averages the atoms' charges, and gives any maximum of the density on a bond between two like atoms of a non-metal or metalloid to those atoms.", "The remaining notes are on the crystal's structure and ground state.", "The gap in r²SCAN is typically 20 to 30% too narrow, by our tests."], "structure": {"cell": {"a": 7.922, "b": 12.763, "c": 7.209, "beta": 114.61}, "sites": [["Cs", "4e", 0.019, 0.1509, 0.4369], ["Cs", "4e", 0.2258, 0.0625, 0.0144], ["Cs", "4e", 0.4266, 0.6959, 0.6317], ["Al", "4e", 0.3592, 0.5446, 0.0138], ["O", "4e", 0.1731, 0.5994, 0.8032], ["O", "4e", 0.3346, 0.5614, 0.2421], ["O", "4e", 0.4142, 0.0892, 0.4678]], "relaxed_in": "r²SCAN", "starting_structure": "a calculated one from the Materials Project"}, "values": {"mean_charges_e": {"Cs": 0.8, "Al": 2.52, "O": -1.64}, "charges_of_unlike_sites_e": {"O1": -1.62, "O2": -1.61, "O3": -1.7}, "mean_basin_volumes_Å3": {"Cs": 35.1, "Al": 3.6, "O": 18.9}}, "ground_state": {"method": "r²SCAN", "program": "our DFT code", "energy_above_hull_meV_per_atom": 0, "magnetic_order": "none"}, "notes_on_the_results": {"notes": ["The remaining notes are on the crystal's structure and ground state.", "An estimate puts this formula's other structure higher. It rests on a stored DFT result in ABINIT's r²SCAN, shifted by a fit to the scale of our DFT code's r²SCAN. Only the shift depends on a structure that a learned potential relaxed."]}, "run_times": {"this_property": ["Our DFT code, r²SCAN single point with Bader charges (28 atoms, 60 k-points): 20 s on 16 vCPUs (AMD EPYC)."]}}